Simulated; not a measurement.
{"series": "A free film of θ (C2/m) Al2O3 with (010) faces, at its crystal's own lattice, bare", "what_changes": "the thickness", "about": "These values are gathered from the members' own records, and the series may have further members that aren't given here. A pair of members is compared in the methods that have both. The methods disagree on it if two put it in opposite orders, each by more than any stated margin, and it's otherwise too close to tell if one is within that margin. Signs are counted likewise. A percentage is null where the mean size is within the margin. Agreement between methods doesn't show that they're right.", "quantities": [{"quantity": "the mean surface energy of its two faces, in J/m²", "methods_and_checks": ["Single points, in VASP unless another code is named, on r²SCAN+rVV10 structures that the learned potential PET-MAD searched, at 0 K with static nuclei. One-shot HSE06 is HSE06's energy and levels on r²SCAN+rVV10's orbitals, without self-consistency. r²SCAN+rVV10's bare surface energies, as means over Wulff shapes, against 17 measured on oxides, nearly all by calorimetry on powders: 28% off on average (our mark is 25%), and 7 are too large in size; the changes between them are 79% off (mark 50%), and 37 of 49 go the right way. This missed our marks. The measurements disagree too: monoclinic ZrO2 has 3.45 J/m² by its heat of solution (Radha et al., 2009), and 1.93 by that of adsorbing water (Drazin and Castro, 2015). r²SCAN+rVV10's shifts of the outer atoms, against 18 from diffraction on TiO2, Al2O3, MgO and ZnO: 64% off on average (our mark is 40%), and 12 are too large in size; 16 of 18 have the right sign. This missed our marks. A search with twice the effort, from another seed, found a lower form, by over 0.02 J/m², in 0 of 40 bare films that keep their phase. The largest gain was 0.00 J/m², or 0% of their mean surface energy. The records give the forms so found, but a film with no such start may have missed as much."], "members": [{"member": "3 layers", "note": "It has left its phase, as it was cut. It was cut through a plane of cations, which left at least one face grooved or stepped, with its outer plane only partly filled. Its layers here are equal groups of cations in order of their heights as cut, and one may span two planes."}, {"member": "5 layers", "note": "A film that we count as having left this phase is 0.41 J/m² lower in r²SCAN+rVV10. Any faces with which it leaves its phase are passed over, so its faces needn't be those that it has at other thicknesses.", "r²SCAN+rVV10": 2.48, "r²SCAN": 2.268, "PBEsol": 2.148, "LDA": 2.378, "one-shot HSE06": 2.094}, {"member": "7 layers", "note": "A film that we count as having left this phase is 0.03 J/m² lower in r²SCAN+rVV10. It narrowly fails our marks itself, but is counted as keeping its phase, since it has a thicker film's faces.", "r²SCAN+rVV10": 2.154, "r²SCAN": 1.923, "PBEsol": 1.782, "LDA": 2.025, "one-shot HSE06": 1.733}, {"member": "9 layers", "r²SCAN+rVV10": 2.147, "r²SCAN": 1.913, "PBEsol": 1.773, "LDA": 2.015, "one-shot HSE06": 1.723}, {"member": "10 layers", "r²SCAN+rVV10": 2.144, "r²SCAN": 1.91, "PBEsol": 1.77, "LDA": 2.012, "one-shot HSE06": 1.72}, {"member": "12 layers", "r²SCAN+rVV10": 2.143, "r²SCAN": 1.908, "PBEsol": 1.769, "LDA": 2.01, "one-shot HSE06": 1.718}], "agreement": {"margin": 0.02, "all methods": {"on_each_member's_sign": {"agree": 5, "disagree": 0}, "on_each_pair's_order": {"agree": 4, "disagree": 0, "too_close_to_tell": 6}}, "r²SCAN against r²SCAN+rVV10": {"on_each_member's_sign": {"agree": 5, "disagree": 0}, "on_each_pair's_order": {"agree": 4, "disagree": 0, "too_close_to_tell": 6}, "mean_difference": -0.229, "mean_absolute_difference_as_percent_of_the_mean_size": 10.4, "mean_absolute_difference_in_changes_between_members_as_percent_of_their_mean_size": 7.2}, "PBEsol against r²SCAN+rVV10": {"on_each_member's_sign": {"agree": 5, "disagree": 0}, "on_each_pair's_order": {"agree": 4, "disagree": 0, "too_close_to_tell": 6}, "mean_difference": -0.365, "mean_absolute_difference_as_percent_of_the_mean_size": 16.5, "mean_absolute_difference_in_changes_between_members_as_percent_of_their_mean_size": 12.6}, "LDA against r²SCAN+rVV10": {"on_each_member's_sign": {"agree": 5, "disagree": 0}, "on_each_pair's_order": {"agree": 4, "disagree": 0, "too_close_to_tell": 6}, "mean_difference": -0.126, "mean_absolute_difference_as_percent_of_the_mean_size": 5.7, "mean_absolute_difference_in_changes_between_members_as_percent_of_their_mean_size": 9.5}, "one-shot HSE06 against r²SCAN+rVV10": {"on_each_member's_sign": {"agree": 5, "disagree": 0}, "on_each_pair's_order": {"agree": 4, "disagree": 0, "too_close_to_tell": 6}, "mean_difference": -0.416, "mean_absolute_difference_as_percent_of_the_mean_size": 18.8, "mean_absolute_difference_in_changes_between_members_as_percent_of_their_mean_size": 11.8}}}, {"quantity": "the film's energy over the compound's usual crystal, in meV per cation", "methods_and_checks": ["Single points, in VASP unless another code is named, on r²SCAN+rVV10 structures that the learned potential PET-MAD searched, at 0 K with static nuclei. One-shot HSE06 is HSE06's energy and levels on r²SCAN+rVV10's orbitals, without self-consistency. r²SCAN+rVV10's bare surface energies, as means over Wulff shapes, against 17 measured on oxides, nearly all by calorimetry on powders: 28% off on average (our mark is 25%), and 7 are too large in size; the changes between them are 79% off (mark 50%), and 37 of 49 go the right way. This missed our marks. The measurements disagree too: monoclinic ZrO2 has 3.45 J/m² by its heat of solution (Radha et al., 2009), and 1.93 by that of adsorbing water (Drazin and Castro, 2015). r²SCAN+rVV10's shifts of the outer atoms, against 18 from diffraction on TiO2, Al2O3, MgO and ZnO: 64% off on average (our mark is 40%), and 12 are too large in size; 16 of 18 have the right sign. This missed our marks. A search with twice the effort, from another seed, found a lower form, by over 0.02 J/m², in 0 of 40 bare films that keep their phase. The largest gain was 0.00 J/m², or 0% of their mean surface energy. The records give the forms so found, but a film with no such start may have missed as much."], "members": [{"member": "3 layers", "note": "It has left its phase, as it was cut. It was cut through a plane of cations, which left at least one face grooved or stepped, with its outer plane only partly filled. Its layers here are equal groups of cations in order of their heights as cut, and one may span two planes.", "r²SCAN+rVV10": 1061.4, "r²SCAN": 913.5, "PBEsol": 890.9, "LDA": 1052.0, "one-shot HSE06": 797.2, "HSE06": 795.3}, {"member": "5 layers", "note": "A film that we count as having left this phase is 0.41 J/m² lower in r²SCAN+rVV10. Any faces with which it leaves its phase are passed over, so its faces needn't be those that it has at other thicknesses.", "r²SCAN+rVV10": 1068.6, "r²SCAN": 961.4, "PBEsol": 953.5, "LDA": 1078.8, "one-shot HSE06": 882.6}, {"member": "7 layers", "note": "A film that we count as having left this phase is 0.03 J/m² lower in r²SCAN+rVV10. It narrowly fails our marks itself, but is counted as keeping its phase, since it has a thicker film's faces.", "r²SCAN+rVV10": 692.2, "r²SCAN": 603.7, "PBEsol": 603.8, "LDA": 706.2, "one-shot HSE06": 540.0}, {"member": "9 layers", "r²SCAN+rVV10": 553.8, "r²SCAN": 479.6, "PBEsol": 488.5, "LDA": 575.4, "one-shot HSE06": 427.9}, {"member": "10 layers", "r²SCAN+rVV10": 505.5, "r²SCAN": 436.4, "PBEsol": 448.6, "LDA": 530.0, "one-shot HSE06": 389.0}, {"member": "12 layers", "r²SCAN+rVV10": 434.0, "r²SCAN": 372.5, "PBEsol": 389.4, "LDA": 462.7, "one-shot HSE06": 331.3}], "agreement": {"margin": 3.0, "all methods": {"on_each_member's_sign": {"agree": 6, "disagree": 0}, "on_each_pair's_order": {"agree": 15, "disagree": 0}}, "r²SCAN against r²SCAN+rVV10": {"on_each_member's_sign": {"agree": 6, "disagree": 0}, "on_each_pair's_order": {"agree": 15, "disagree": 0}, "mean_difference": -91.4, "mean_absolute_difference_as_percent_of_the_mean_size": 12.7, "mean_absolute_difference_in_changes_between_members_as_percent_of_their_mean_size": 11.3}, "PBEsol against r²SCAN+rVV10": {"on_each_member's_sign": {"agree": 6, "disagree": 0}, "on_each_pair's_order": {"agree": 15, "disagree": 0}, "mean_difference": -90.1, "mean_absolute_difference_as_percent_of_the_mean_size": 12.5, "mean_absolute_difference_in_changes_between_members_as_percent_of_their_mean_size": 16.6}, "LDA against r²SCAN+rVV10": {"on_each_member's_sign": {"agree": 6, "disagree": 0}, "on_each_pair's_order": {"agree": 15, "disagree": 0}, "mean_difference": 14.9, "mean_absolute_difference_as_percent_of_the_mean_size": 2.5, "mean_absolute_difference_in_changes_between_members_as_percent_of_their_mean_size": 4.8}, "one-shot HSE06 against r²SCAN+rVV10": {"on_each_member's_sign": {"agree": 6, "disagree": 0}, "on_each_pair's_order": {"agree": 15, "disagree": 0}, "mean_difference": -158.0, "mean_absolute_difference_as_percent_of_the_mean_size": 22.0, "mean_absolute_difference_in_changes_between_members_as_percent_of_their_mean_size": 20.9}}}, {"quantity": "the film's gap, in eV", "methods_and_checks": ["Single points, in VASP unless another code is named, on r²SCAN+rVV10 structures that the learned potential PET-MAD searched, at 0 K with static nuclei. One-shot HSE06 is HSE06's energy and levels on r²SCAN+rVV10's orbitals, without self-consistency. The crystals' ionisation energies in HSE06, one-shot or self-consistent, against 9 from photoemission on oxides and GaN: 7% off on average (our mark is 10%), and 3 are too large in size; the changes between them are 71% off (mark 50%), and 24 of 27 go the right way. This missed our marks. A search with twice the effort, from another seed, found a lower form, by over 0.02 J/m², in 0 of 40 bare films that keep their phase. The largest gain was 0.00 J/m², or 0% of their mean surface energy. The records give the forms so found, but a film with no such start may have missed as much. One-shot gaps are wider than self-consistent ones by 10% in TiO2, 32% in CeO2, and within 5% of them in our other compounds that had both."], "members": [{"member": "3 layers", "note": "It has left its phase, as it was cut. It was cut through a plane of cations, which left at least one face grooved or stepped, with its outer plane only partly filled. Its layers here are equal groups of cations in order of their heights as cut, and one may span two planes.", "r²SCAN+rVV10": 4.93, "one-shot HSE06": 5.91, "HSE06": 5.92}, {"member": "5 layers", "note": "A film that we count as having left this phase is 0.41 J/m² lower in r²SCAN+rVV10. Any faces with which it leaves its phase are passed over, so its faces needn't be those that it has at other thicknesses.", "r²SCAN+rVV10": 2.9, "one-shot HSE06": 3.93}, {"member": "7 layers", "note": "A film that we count as having left this phase is 0.03 J/m² lower in r²SCAN+rVV10. It narrowly fails our marks itself, but is counted as keeping its phase, since it has a thicker film's faces.", "r²SCAN+rVV10": 3.63, "one-shot HSE06": 4.66}, {"member": "9 layers", "r²SCAN+rVV10": 3.7, "one-shot HSE06": 4.73}, {"member": "10 layers", "r²SCAN+rVV10": 3.73, "one-shot HSE06": 4.75}, {"member": "12 layers", "r²SCAN+rVV10": 3.75, "one-shot HSE06": 4.77}], "agreement": {"margin": 0.05, "all methods": {"on_each_member's_sign": {"agree": 6, "disagree": 0}, "on_each_pair's_order": {"agree": 12, "disagree": 0, "too_close_to_tell": 3}}, "one-shot HSE06 against r²SCAN+rVV10": {"on_each_member's_sign": {"agree": 6, "disagree": 0}, "on_each_pair's_order": {"agree": 12, "disagree": 0, "too_close_to_tell": 3}, "mean_difference": 1.02, "mean_absolute_difference_as_percent_of_the_mean_size": 27.0, "mean_absolute_difference_in_changes_between_members_as_percent_of_their_mean_size": 2.8}}}, {"quantity": "the crystal's ionisation energy through the film's faces, as their mean, in eV", "methods_and_checks": ["Single points, in VASP unless another code is named, on r²SCAN+rVV10 structures that the learned potential PET-MAD searched, at 0 K with static nuclei. One-shot HSE06 is HSE06's energy and levels on r²SCAN+rVV10's orbitals, without self-consistency. The crystals' ionisation energies in HSE06, one-shot or self-consistent, against 9 from photoemission on oxides and GaN: 7% off on average (our mark is 10%), and 3 are too large in size; the changes between them are 71% off (mark 50%), and 24 of 27 go the right way. This missed our marks. A search with twice the effort, from another seed, found a lower form, by over 0.02 J/m², in 0 of 40 bare films that keep their phase. The largest gain was 0.00 J/m², or 0% of their mean surface energy. The records give the forms so found, but a film with no such start may have missed as much. One-shot gaps are wider than self-consistent ones by 10% in TiO2, 32% in CeO2, and within 5% of them in our other compounds that had both."], "members": [{"member": "3 layers", "note": "It has left its phase, as it was cut. It was cut through a plane of cations, which left at least one face grooved or stepped, with its outer plane only partly filled. Its layers here are equal groups of cations in order of their heights as cut, and one may span two planes."}, {"member": "5 layers", "note": "A film that we count as having left this phase is 0.41 J/m² lower in r²SCAN+rVV10. Any faces with which it leaves its phase are passed over, so its faces needn't be those that it has at other thicknesses.", "r²SCAN+rVV10": 7.85, "one-shot HSE06": 8.7}, {"member": "7 layers", "note": "A film that we count as having left this phase is 0.03 J/m² lower in r²SCAN+rVV10. It narrowly fails our marks itself, but is counted as keeping its phase, since it has a thicker film's faces.", "r²SCAN+rVV10": 8.61, "one-shot HSE06": 9.45}, {"member": "9 layers", "r²SCAN+rVV10": 8.51, "one-shot HSE06": 9.35}, {"member": "10 layers", "r²SCAN+rVV10": 8.5, "one-shot HSE06": 9.34}, {"member": "12 layers", "r²SCAN+rVV10": 8.49, "one-shot HSE06": 9.34}], "agreement": {"margin": 0.05, "one-shot HSE06 against r²SCAN+rVV10": {"on_each_member's_sign": {"agree": 5, "disagree": 0}, "on_each_pair's_order": {"agree": 7, "disagree": 0, "too_close_to_tell": 3}, "mean_difference": 0.844, "mean_absolute_difference_as_percent_of_the_mean_size": 10.1, "mean_absolute_difference_in_changes_between_members_as_percent_of_their_mean_size": 1.9}}}, {"quantity": "the mean surface stress, in N/m", "methods_and_checks": ["Single points, in VASP unless another code is named, on r²SCAN+rVV10 structures that the learned potential PET-MAD searched, at 0 K with static nuclei. One-shot HSE06 is HSE06's energy and levels on r²SCAN+rVV10's orbitals, without self-consistency. It hasn't been checked against measurements. A search with twice the effort, from another seed, found a lower form, by over 0.02 J/m², in 0 of 40 bare films that keep their phase. The largest gain was 0.00 J/m², or 0% of their mean surface energy. The records give the forms so found, but a film with no such start may have missed as much."], "members": [{"member": "3 layers", "note": "It has left its phase, as it was cut. It was cut through a plane of cations, which left at least one face grooved or stepped, with its outer plane only partly filled. Its layers here are equal groups of cations in order of their heights as cut, and one may span two planes."}, {"member": "5 layers", "note": "A film that we count as having left this phase is 0.41 J/m² lower in r²SCAN+rVV10. Any faces with which it leaves its phase are passed over, so its faces needn't be those that it has at other thicknesses.", "r²SCAN+rVV10": -0.28}, {"member": "7 layers", "note": "A film that we count as having left this phase is 0.03 J/m² lower in r²SCAN+rVV10. It narrowly fails our marks itself, but is counted as keeping its phase, since it has a thicker film's faces.", "r²SCAN+rVV10": 1.52}, {"member": "9 layers", "r²SCAN+rVV10": 1.52}, {"member": "10 layers", "r²SCAN+rVV10": 1.51}, {"member": "12 layers", "r²SCAN+rVV10": 1.51}]}]}